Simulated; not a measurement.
{"formula": "LiAg3F4", "space_group": "Pmn2_1", "property": "electric field gradients and quadrupole couplings", "method": {"name": "r²SCAN", "program": "dft", "known_error": "In our tests on 74 crystals, 83 quadrupole couplings of various elements lay typically 10% from the measured ones, and within 25% four times in five, though small ones can be far off."}, "notes": ["The gradients are for atoms at rest. Vzz is the tensor's principal value of largest size. A coupling is the size of eQVzz/h, for the isotope's tabulated quadrupole moment Q (Stone, IAEA, INDC(NDS)-0833, 2021). A site's number counts its element's sites in the structure's order.", "The remaining notes are on the crystal's structure and ground state.", "r²SCAN puts Cu's and Ag's filled d levels too high, so such a compound's gap is typically 1 to 2 eV too narrow, and can close."], "caution": "Some of these results are doubtful; see the notes after them.", "values": {"sites": {"Li": {"Vzz_1e21_V_per_m2": 0.039, "asymmetry": 0.82, "Vzz_axis": "towards a neighbouring F", "isotope": "7Li", "quadrupole_coupling_size_MHz": 0.038, "highest_NQR_line_MHz": 0.021}, "Ag1": {"Vzz_1e21_V_per_m2": -5.6, "asymmetry": 0.94}, "Ag2": {"Vzz_1e21_V_per_m2": -4.28, "asymmetry": 0.61}, "F1": {"Vzz_1e21_V_per_m2": -4.34, "asymmetry": 0.12}, "F2": {"Vzz_1e21_V_per_m2": 4.26, "asymmetry": 0.18}, "F3": {"Vzz_1e21_V_per_m2": 4.21, "asymmetry": 0.37}}}, "structure": {"cell": {"a": 6.944, "b": 6.857, "c": 5.02}, "sites": [["Li", "2a", 0, 0.2087, 0], ["Ag", "2a", 0, 0.8489, 0.4219], ["Ag", "4b", 0.1999, 0.6818, 0.9538], ["F", "2a", 0, 0.1784, 0.3694], ["F", "2a", 0, 0.9548, 0.8873], ["F", "4b", 0.2238, 0.3499, 0.9411]], "relaxed_in": "r²SCAN", "starting_structure": "a calculated one from the Alexandria database"}, "ground_state": {"method": "r²SCAN", "program": "dft", "energy_above_hull_meV_per_atom": 73, "magnetic_order": "none"}, "notes_on_the_results": {"notes": ["Where the asymmetry is near 1, Vzz's sign and axis say little."]}, "run_times": {"this_property": ["r²SCAN single point with electric field gradients (16 atoms, 160 k-points): 33 s on 4 vCPUs (Intel Xeon)."]}}